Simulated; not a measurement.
{"formula": "MgPd5Zn2", "space_group": "I4/mmm", "property": "relaxed structure and formation energy", "method": {"name": "r²SCAN", "program": "dft", "known_error": "On alloys and other crystals with few anions or none in our tests, it missed measured formation enthalpies by 0.05 eV per atom and volumes by 1.5% on average. Its competing phases and elements may have used any of our builds. Put on one zero, their energies agreed within 0.13 meV per atom in nine of ten, but about one magnetic run in fifty ended in another state."}, "notes": ["A learned potential took the relaxation's first steps, and DFT finished it. No distortion of lower symmetry was looked for, except any that an order of spins or orbitals brings, so the crystal may be unstable against one.", "The hull is built from a list of measured and predicted phases of these elements, in the same method. Most of those were relaxed by a learned potential and then loosely by DFT, which in a few left the potential's cell as it was.", "In our tests the cohesive energies of 22 transition metals missed by 0.4 eV per atom on average, and a compound carries its elements' errors in proportion.", "The states at the Fermi level are averaged over about 0.1 eV.", "A label such as Pd1 counts that element's sites, in the structure's order.", "The formation energy is relative to hcp Mg, fcc Pd (ferromagnetic in r²SCAN, unlike the real metal; the moments lower that metal by about 10 meV per Pd atom) and hcp Zn.", "Our list of phases has no other structure of this formula, so none was compared."], "values": {"formation_energy_eV_per_atom": -0.576, "energy_above_hull_meV_per_atom": 0, "cohesive_energy_eV_per_atom": 3.72, "band_gap_eV": 0.0, "states_at_fermi_level_per_eV_per_atom": 0.17, "unenhanced_sommerfeld_coefficient_mJ_per_K2_per_mol_of_atoms": 0.4, "density_g_per_cm3": 9.78, "volume_Å3_per_atom": 14.58, "magnetic_order": "none", "dimensions_of_bonding": 3, "is_polar": false, "nearest_neighbours_Å": {"Pd–Zn": 2.59, "Mg–Pd": 2.78, "Pd–Pd": 2.78}, "neighbours": {"Mg": "12 Pd (8 at 2.78 and 4 at 2.90 Å) [cuboctahedron]", "Pd1": "8 Pd at 2.78 Å and 4 Mg at 2.90 Å [cuboctahedron]", "Pd2": "4 Zn at 2.59 Å, 2 Mg at 2.78 Å and 6 Pd (2 at 2.78 and 4 at 2.90 Å)", "Zn": "8 Pd at 2.59 Å and 4 Zn at 2.90 Å [distorted cuboctahedron]"}, "shortest_distances_of_other_pairs_Å": {"Mg–Zn": 3.46}, "lowest_mixture_of_other_formulas": [{"formula": "Pd5Zn3", "space_group": "Pbam", "share_of_atoms": 0.5, "formation_energy_eV_per_atom": -0.512, "structure_is_by_analogy": true}, {"formula": "Mg2Pd5Zn", "space_group": "Pbam", "share_of_atoms": 0.5, "formation_energy_eV_per_atom": -0.614, "structure_is_from": "Alexandria"}], "energy_above_that_mixture_meV_per_atom": -13}, "structure": {"cell": {"a": 4.108, "c": 13.825}, "sites": [["Mg", "2a", 0, 0, 0], ["Pd", "2b", 0, 0, 0.5], ["Pd", "8g", 0, 0.5, 0.1357], ["Zn", "4e", 0, 0, 0.25]], "relaxed_in": "r²SCAN", "before_relaxation": {"source": "a calculated one from the Alexandria database", "space_group": "I4/mmm", "cell": {"a": 4.133, "c": 14.1}, "sites": [["Mg", "2a", 0, 0, 0], ["Pd", "2b", 0, 0, 0.5], ["Pd", "8g", 0, 0.5, 0.135], ["Zn", "4e", 0, 0, 0.2501]]}}, "notes_on_the_results": {"notes": ["The relaxed crystal is itself among the listed phases, one from Alexandria.", "No lower state came from starting with parallel or opposed spins.", "Its electrons could fill whole bands, but these overlap the next by at least 1.07 eV."]}, "run_times": {"relaxation_and_ground_state": ["The learned potential PET-MAD, first guess at the structure, which DFT may not use (8 atoms): 11 s on 4 vCPUs (AMD EPYC).", "r²SCAN single point, 7 runs: from 5 s (8 atoms, 72 k-points, spin-polarised) to 23 s (16 atoms, 144 k-points, spin-polarised, light settings) on 4 vCPUs (AMD EPYC), summing to 85 s.", "r²SCAN single point, 2 runs (16 atoms, 144 k-points, spin-polarised, light settings): 12 to 16 s each on 16 vCPUs (AMD EPYC).", "r²SCAN relaxation (8 atoms, 400 k-points, 5 steps): 17 s on 4 vCPUs (AMD EPYC).", "r²SCAN single point with band energies (8 atoms, 400 k-points, bands at 172 k-points): 18 s on 4 vCPUs (AMD EPYC).", "Together these used 16 vCPU-minutes."]}}